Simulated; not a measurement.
{"formula": "GdPdBi", "space_group": "F-43m", "property": "dielectric response", "method": {"name": "PBEsol perturbation theory, at 0 K, in its magnetic order and averaged over that order's domains", "program": "dft", "known_error": "In our tests of PBEsol on magnetic insulators, nearly all with a U, the electronic permittivity was typically 17% above the measured one (17 crystals, whose mean errors ran from 5 to 40%), and the static one typically 15% off, mostly too high, and at worst by about 43% (19, many measured at room temperature)."}, "notes": ["The remaining notes are on the crystal's structure and ground state.", "The ground state's two gaps alone don't show whether spin–orbit coupling has inverted the bands.", "Without spin–orbit coupling, the gap in r²SCAN+rVV10 of a compound of Pb, Bi or Po can be far wider than the real one, as it is in PbTe and Bi₂Te₃.", "With spin–orbit coupling a gap in r²SCAN+rVV10 is usually too narrow, unless the bands are inverted, so it needn't be nearer the real one than the gap without.", "r²SCAN+rVV10 can choose the wrong magnetic order, or give one to a crystal that really has none."], "caution": "Some of these results are doubtful; see the notes after them.", "structure": {"cell": {"a": 6.694}, "sites": [["Gd", "4a", 0, 0, 0], ["Pd", "4c", 0.25, 0.25, 0.25], ["Bi", "4b", 0.5, 0.5, 0.5]], "relaxed_in": "r²SCAN+rVV10", "starting_structure": "a calculated one from the Materials Project"}, "values": {"static_permittivity": null, "electronic_permittivity": null, "ionic_permittivity": null, "refractive_index": null, "principal_refractive_indices": null, "birefringence": null, "reflectance_below_the_gap": null, "electronic_polarisability_Å3_per_formula_unit": null, "static_permittivity_tensor": null, "electronic_permittivity_tensor": null, "born_charges_e": null, "infrared_active_frequencies_cm-1": null, "permittivity_that_each_adds": null, "other_optical_frequencies_cm-1": null, "highest_polar_longitudinal_frequency_cm-1": null}, "ground_state": {"method": "r²SCAN+rVV10", "program": "dft", "energy_above_hull_meV_per_atom": 0, "magnetic_order": "antiferromagnetic"}, "notes_on_the_results": {"notes": ["In r²SCAN+rVV10 the gap is under 0.3 eV, so the crystal was relaxed again in PBEsol. These results are for that crystal, and the structure that is given is the one from which it began. The new cell is 1.3% smaller, and its gap on the k-mesh is 0.10 eV.", "The numbers that follow are only as calculated, and are too unsure to count as results. In PBEsol the gap is only 0.10 eV, just under our limit of 0.1 eV, below which the response to a field may not be converged.", "The k-mesh may be coarse for the vibrations. It wasn't refined further, since a small error in their forces would change the static permittivity by under 4%.", "Electronic permittivity ε∞, with the ions held: 28.17. Well below the gap and above the vibrations, the mean gives a refractive index of 5.308. The least direct gap is only 0.10 eV in PBEsol, whose gaps are usually too narrow, and spin–orbit coupling is left out, so the electronic permittivity and the figures that follow from it may be far off.", "Born charges in e, as means over directions: Gd +2.36, Pd −1.48, Bi −0.88.", "Static permittivity, with the ions free and the cell held: 30.4. Of the 2.26 that the ions add to the mean permittivity, 1.59 comes from the vibration at 137 cm⁻¹ (kinetic energy 70% Pd and 29% Gd) and 0.67 from that at 120 cm⁻¹ (54% Bi and 38% Gd). The polar vibrations' mean frequency, weighted by what each adds and taken over inverse squares, is 131 cm⁻¹.", "Optical vibrations at Γ, without the longitudinal shift, in cm⁻¹: 120* (×3), 137* (×3). Those marked * are infrared-active. The lowest optical vibration's kinetic energy is 54% Bi and 38% Gd, and the highest one's 70% Pd and 29% Gd. With the field that a long polar wave brings, the highest frequency in any direction is 141 cm⁻¹, and that vibration's kinetic energy is 63% Pd and 37% Gd.", "Spin–orbit coupling more than halves the gap in r²SCAN+rVV10, so these values, which leave it out, may be far off."]}, "run_times": {"this_property": ["PBEsol single point, 2 runs (6 atoms, spin-polarised): 7 s (64 k-points) and 25 s (784 k-points) on 4 vCPUs (Intel Xeon).", "PBEsol relaxation (6 atoms, 256 k-points, spin-polarised, 4 steps): 20 s on 4 vCPUs (Intel Xeon).", "PBEsol single point with band energies (6 atoms, 784 k-points, bands at 154 k-points, spin-polarised): 18 s on 16 vCPUs (Intel Xeon).", "PBEsol single point with band energies, 2 runs (6 atoms, 784 k-points, bands at 3 k-points, spin-polarised): 25 s each on 4 vCPUs (Intel Xeon).", "PBEsol DFPT Γ-point phonons, permittivity and Born charges with their ground state (6 atoms, 256 k-points, 2,048-point non-uniform k-mesh for the field's response in a reduced basis, spin-polarised): 3.7 min on 16 vCPUs (AMD EPYC).", "Together these used 71 vCPU-minutes."]}}